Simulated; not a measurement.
{"formula": "BaTiO3", "space_group": "R3m", "property": "a dopant's or impurity's charge states, levels and formation energy", "of": {"defect": "Bi on Ba's site"}, "series": ["Guests on Ba's site in BaTiO3 (R3m)", "Bi on Ba's site in different crystals"], "results": {"r²SCAN": {"method": {"name": "r²SCAN supercell at one k-point, searched from several starting structures in PBEsol, corrected for its size, and set against HSE06's band edges, with the energies of the states that are stable or nearly so from a larger supercell of 130 atoms", "program": "VASP 6.6.1 for the supercells and the alignment of the band edges, and our DFT code for the host's permittivities, gap in HSE06 and competing phases, with our own scripts for the search, the relaxations and the size correction", "known_error": "As it's run here, against 16 measured levels of s and p elements on a site (12 in Si or Ge), this method was 0.09 eV off on average, or 7% of the gap (34% at worst), where guessing mid-gap is 31% off. That passed our mark. It gave no value for 2 more. The tests of the method as it's run here weren't blind: the calculation, and our rules for which values count, were refined after results on those cases had been seen, though nothing was fitted to them. Formation energies were checked only for 8 interstitial 3d metals in Si, and were 0.43 eV (16%) from measured ones on average, and mostly too low.", "formation_energies": "They are VASP's, all raised by 0.18 eV, which is our DFT code's difference from it on single points at a charge of +1, each with its own elements. That is because VASP's PAW files here are lighter."}, "values": {"host_band_gap_in_HSE06_eV": 3.96, "stable_charges": [1, 0], "further_charges_may_be_stable": true, "transition_levels": [{"charges": "+1/0", "rests_on": "the carrier's orbital in the distorted cell without it, which avoids self-interaction", "above_valence_band_eV": 3.48, "below_conduction_band_eV": 0.48, "kind": "electron localised at the defect"}], "formation_energy_with_fermi_level_at_valence_band_top_eV": {"+1": -2.4, "0": 1.07}, "formation_energy_with_fermi_level_in_mid_gap_eV": -0.43, "growth_for_these_energies": {"favours_the_defect": "most", "chemical_potentials_from_elements_at_0_K_eV": {"Bi": 0.0, "Ba": -4.71}, "in_equilibrium_with": ["elemental Bi", "solid Bi₄Ti₃O₁₂ from the Materials Project", "solid Ba₄Ti₁₃O₃₀ from the Materials Project"]}, "unpaired_electrons": {"+1": 0, "0": 1}, "capture_of_a_carrier": {"charge_before": 0, "captures": "hole", "zero_phonon_line_eV": 3.48, "relaxation_energy_eV": 0.41, "huang_rhys_factor": 5.0, "classical_barrier_to_nonradiative_capture_eV": 5.71, "emission_peak_if_radiative_eV": 3.07, "emission_width_at_300_K_eV": 0.45}}, "bader_charges": {"method": "Bader's partition of r²SCAN's density in our DFT code, on VASP's structures and spins, in units of e. They are usually much smaller than formal charges.", "by_the_cell's_charge": {"+1": {"guest": 1.95, "atom_that_it_replaces": 1.58, "nearest_neighbours": [{"element": "O", "count": 4, "mean_charge": -1.31, "in_the_perfect_crystal": -1.29}]}}}, "second_code": {"method": "Our DFT code repeated the stable states in r²SCAN as single points on VASP's structures and spins, with its own PAW files and its own energies of the elements. It then searched each for a lower electronic state, with the spin free and the atoms held. The structures, the band edges, any change in a larger supercell and any hydrogen-like estimate are taken from the first calculation, so those aren't checked. For a localised carrier only the closed shell at its structure was repeated, since its energy is taken from that.", "levels_above_valence_band": {"(+1/0)": {"VASP_eV": 3.48, "dft_eV": 3.51, "difference_as_percent_of_the_gap": 0.8}}, "formation_energy_from_the_elements_in_mid_gap": {"VASP_eV": 4.1, "dft_eV": 4.28, "difference_as_percent": 4.3}, "search_by_charge": {"+1": "It found no state more than 0.05 eV lower."}}}, "HSE06": {"method": {"name": "HSE06 supercell at one k-point, with the atoms relaxed from where r²SCAN left them after a search in PBEsol, and corrected for its size, with r²SCAN's changes of energy in a larger supercell of 130 atoms", "program": "Our DFT code, after the semilocal runs in VASP 6.6.1, with our own scripts for the search, the relaxations and the size correction", "known_error": "As it's run here, against 18 measured levels of s and p elements on a site (13 in Si or Ge), this method was 0.08 eV off on average, or 9% of the gap (36% at worst), and mostly too high, where guessing mid-gap is 32% off. That passed our mark. The tests of the method as it's run here weren't blind: the calculation, and our rules for which values count, were refined after results on those cases had been seen, though nothing was fitted to them."}, "values": {"host_band_gap_eV": 4.16, "stable_charges": [1, 0], "further_charges_may_be_stable": true, "transition_levels": [{"charges": "+1/0", "above_valence_band_eV": 3.37, "below_conduction_band_eV": 0.79}], "capture_of_a_carrier": {"charge_before": 0, "captures": "hole", "zero_phonon_line_eV": 3.37, "relaxation_energy_eV": 0.91, "huang_rhys_factor": 10.9, "classical_barrier_to_nonradiative_capture_eV": 1.68, "emission_peak_if_radiative_eV": 2.47, "emission_width_at_300_K_eV": 0.67}}}, "DD-RSH-CAM": {"method": {"name": "DD-RSH-CAM supercell at one k-point, with the atoms relaxed from where r²SCAN left them after a search in PBEsol, and corrected for its size, with r²SCAN's changes of energy in a larger supercell of 130 atoms", "program": "Our DFT code, after the semilocal runs in VASP 6.6.1, with our own scripts for the search, the relaxations and the size correction", "known_error": "As it's run here, against 16 measured levels of s and p elements on a site (13 in Si or Ge), this method was 0.10 eV off on average, or 10% of the gap (42% at worst), and mostly too high, where guessing mid-gap is 31% off. That passed our mark. It gave no value for 2 more. The tests of the method as it's run here weren't blind: the calculation, and our rules for which values count, were refined after results on those cases had been seen, though nothing was fitted to them."}, "values": {"host_band_gap_eV": 5.19, "stable_charges": [1, 0], "further_charges_may_be_stable": true, "transition_levels": [{"charges": "+1/0", "above_valence_band_eV": 3.69, "below_conduction_band_eV": 1.5}]}}}, "formation_energy_from_the_elements_in_mid_gap": {"about": "The guest comes from its element at 0 K, and any atom that it replaces returns to its own, so no compound limits their chemical potentials. The Fermi level is in the middle of HSE06's gap, and each method has its own lowest charge there. The elements have r²SCAN's structures and magnetic orders in each method, but for weak moments and moves worth under 0.05 eV, and any change that r²SCAN found in a larger supercell is added in each. Unless it's noted otherwise, the r²SCAN and rev-vdW-DF2 values are VASP's, shifted by our DFT code's difference from it on single points in r²SCAN. The HSE06 value comes from the same code and supercells as its levels, with no dispersion forces. The rev-vdW-DF2 value comes from single points in VASP on r²SCAN's structures and spins, at each charge within 0.5 eV of the lowest in r²SCAN. HSE06's and rev-vdW-DF2's formation energies haven't been checked against measurements.", "r²SCAN": {"program": "VASP, shifted towards our DFT code", "charge": 1, "energy_eV": 4.28}, "HSE06": {"program": "our DFT code", "charge": 1, "energy_eV": 4.28, "by_charge_with_fermi_level_at_valence_band_top_eV": {"+1": 2.2, "0": 5.57}}, "rev-vdW-DF2": {"program": "VASP, shifted towards our DFT code", "charge": 1, "energy_eV": 4.2}, "agreement": {"on_the_sign": "they agree", "spread_eV": 0.08, "spread_as_percent_of_the_mean_size": 2}}, "explaining_quantities": {"about": "These are for the first supercell, and the charges that came out stable, except those whose energy is only an estimate. Each functional relaxes from the last one's structure, and stops once it's predicted to gain under 8 meV more (16 in r²SCAN, after its first step), so distances may be a few hundredths of an Å off its own minimum, or still the last one's. One k-point can split bonds that should be equal, by as much as 6% for a soft centre in a narrow gap, and so a splitting of that size doesn't show a real distortion. A guest's move off its site may be false too. Orbitals are Kohn–Sham ones at the supercell's one k-point, which misses the band edges, and count from that functional's own valence-band top with no correction for the cell's charge, so they aren't transition levels. The nearest atoms needn't all be bonded.", "host_band_edges_on_r²SCAN's_structure_with_the_mean_potentials_aligned": {"r²SCAN": {"valence_band_top_eV": 0.0, "conduction_band_bottom_eV": 2.83}, "HSE06": {"valence_band_top_eV": -0.73, "conduction_band_bottom_eV": 3.23}}, "host_static_permittivity_in_r²SCAN_principal_values": [23.8, 46.5, 46.5], "r²SCAN": {"moments_and_shares": "within VASP's atomic spheres", "nearest_atoms_of_the_replaced_atom_Å": {"O": [2.79, 2.79, 2.8, 2.84, 2.84, 2.84, 2.84, 2.84, 2.85, 2.91, 2.91, 2.91]}, "by_charge": {"+1": {"nearest_atoms_Å": {"O": [2.28, 2.28, 2.3, 2.32, 2.88, 2.88, 2.9, 2.95], "Ti": [3.27, 3.29, 3.3, 3.31]}, "guest_off_its_site_Å": 0.58, "largest_move_of_a_host_atom_Å": 0.17, "the_cell's_moment_μB": 0, "highest_filled_orbital": {"eV": -0.11, "percent_on_the_guest": 0}, "lowest_empty_orbital": {"eV": 2.82, "percent_on_the_guest": 0}}, "0": {"nearest_atoms_Å": {"O": [2.28, 2.29, 2.3, 2.3, 2.89, 2.89, 2.91, 2.95], "Ti": [3.28, 3.29, 3.31, 3.31]}, "guest_off_its_site_Å": 0.57, "largest_move_of_a_host_atom_Å": 0.2, "percent_of_the_trapped_carrier_on_the_guest": 0}}}, "HSE06": {"moments_and_shares": "Hirshfeld's and Voronoi's, in our DFT code", "nearest_atoms_of_the_replaced_atom_Å": {"O": [2.77, 2.77, 2.77, 2.84, 2.84, 2.84, 2.84, 2.84, 2.85, 2.93, 2.93, 2.94]}, "by_charge": {"+1": {"nearest_atoms_Å": {"O": [2.24, 2.25, 2.29, 2.3, 2.91, 2.92, 2.92, 2.99], "Ti": [3.26, 3.28, 3.3, 3.33]}, "guest_off_its_site_Å": 0.6, "largest_move_of_a_host_atom_Å": 0.19, "the_cell's_moment_μB": 0, "highest_filled_orbital": {"eV": -0.12, "percent_on_the_guest": 3}, "lowest_empty_orbital": {"eV": 4.22, "percent_on_the_guest": 0}}, "0": {"nearest_atoms_Å": {"O": [2.24, 2.26, 2.26, 2.27, 2.91, 2.94, 2.95, 2.98], "Ti": [3.27, 3.28, 3.3, 3.32]}, "guest_off_its_site_Å": 0.61, "largest_move_of_a_host_atom_Å": 0.24, "the_cell's_moment_μB": 1, "moment_on_the_guest_μB": 0.0, "highest_filled_orbital": {"eV": 2.63, "percent_on_the_guest": 0}, "lowest_empty_orbital": {"eV": 4.31, "percent_on_the_guest": 0}}}}, "DD-RSH-CAM": {"moments_and_shares": "Hirshfeld's and Voronoi's, in our DFT code", "nearest_atoms_of_the_replaced_atom_Å": {"O": [2.77, 2.77, 2.77, 2.84, 2.84, 2.84, 2.84, 2.84, 2.85, 2.94, 2.94, 2.94]}, "by_charge": {"+1": {"nearest_atoms_Å": {"O": [2.23, 2.23, 2.27, 2.28, 2.92, 2.92, 2.92, 2.99], "Ti": [3.25, 3.27, 3.29, 3.33]}, "guest_off_its_site_Å": 0.62, "largest_move_of_a_host_atom_Å": 0.19, "the_cell's_moment_μB": 0, "highest_filled_orbital": {"eV": -0.06, "percent_on_the_guest": 14}, "lowest_empty_orbital": {"eV": 5.27, "percent_on_the_guest": 0}}, "0": {"nearest_atoms_Å": {"O": [2.23, 2.24, 2.25, 2.26, 2.92, 2.95, 2.96, 2.98], "Ti": [3.26, 3.28, 3.29, 3.31]}, "guest_off_its_site_Å": 0.63, "largest_move_of_a_host_atom_Å": 0.23, "the_cell's_moment_μB": 1, "moment_on_the_guest_μB": 0.0, "highest_filled_orbital": {"eV": 2.1, "percent_on_the_guest": 0}, "lowest_empty_orbital": {"eV": 5.35, "percent_on_the_guest": 0}}}}}, "structure": {"host": {"relaxed_in": "r²SCAN", "relaxed_by": "our DFT code", "cell": {"a": 5.68, "c": 6.994}, "sites": [["Ba", "3a", 0, 0, 0], ["Ti", "3a", 0, 0, 0.4865], ["O", "9b", 0.1634, 0.8366, 0.3496]], "starting_structure": "a measured one from the Crystallography Open Database"}, "defect_in_r²SCAN": {"supercell_vectors_Å": [[-5.68, 6.558, -4.663], [2.84, 8.198, 4.663], [5.68, 6.558, -4.663]], "the_16_nearest_atoms_from_the_guest_by_charge_Å": {"+1": [["O", -0.94, 1.0, -1.81], ["O", 0.41, -1.31, -1.82], ["O", -2.25, 0.21, 0.39], ["O", -0.93, -2.09, 0.37], ["O", 1.86, 1.08, -1.91], ["O", -0.95, 2.69, 0.4], ["O", 1.86, -2.18, 0.4], ["O", -0.95, -0.57, 2.74], ["Ti", -2.51, 1.91, -0.88], ["Ti", -2.52, -1.47, 1.53], ["Ti", 0.41, -3.16, -0.86], ["Ti", 0.42, 0.21, -3.28], ["O", 3.29, 0.24, 0.38], ["O", 1.86, 2.73, 0.38], ["O", 0.44, 1.87, 2.74], ["O", 1.85, -0.58, 2.73]], "0": [["O", -0.94, 1.0, -1.82], ["O", -2.25, 0.23, 0.37], ["O", 0.41, -1.31, -1.84], ["O", -0.92, -2.08, 0.35], ["O", 1.86, 1.07, -1.93], ["O", -0.96, 2.7, 0.39], ["O", 1.87, -2.2, 0.38], ["O", -0.96, -0.56, 2.73], ["Ti", -2.51, 1.91, -0.88], ["Ti", 0.4, -3.15, -0.86], ["Ti", -2.53, -1.47, 1.55], ["Ti", 0.43, 0.23, -3.28], ["O", 1.84, 2.73, 0.4], ["O", 3.29, 0.21, 0.39], ["O", 1.84, -0.58, 2.73], ["O", 0.43, 1.88, 2.74]]}}}, "notes": {"on all the methods": ["Charges from +3 to +1 were calculated, and 0 only with a trapped electron, in a supercell of 60 atoms whose images lie 9.8 Å apart. There, at one mean-value k-point, away from Γ, VASP relaxed 27 defect structures with PBEsol, and then, with r²SCAN, the best at each charge that the defect held. A relaxation stops, often at its first step in the second functional, once it is predicted to gain under 4 meV more in the first or 8 meV in the second (16 after its first step), and that gain is counted. One that runs out of steps may have up to 50 meV left. The size correction (after Kumagai and Oba) uses a static permittivity of 24 to 47 by axis. Of the structures in PBEsol, 12 began from random distortions, at a charge of +1. Where PBEsol left other forms near the best there, the lowest few were relaxed in r²SCAN too. That stage found no clearly lower state that is counted. Since the first supercell's size can decide between close structures, two more of them, at a charge of +1, were relaxed in r²SCAN in a larger one too. No clearly lower state came of that.", "Spin–orbit coupling is left out, and could move a level in the 6p shell of Bi by half an eV or more, though hardly one in its 6s shell. No run was made at a negative charge, since the search stops where PBEsol shows no level of the defect's own for more electrons, so such a state isn't ruled out.", "Only the nearest neighbours are listed, so longer bonds may be left out.", "Every value leaves out spin–orbit coupling, which in r²SCAN hardly changes the host's gap.", "The host was relaxed with its symmetry kept. On a coarser k-mesh that both codes took, VASP's gap with the supercell's PAW files differs from our DFT code's in HSE06 by −0.079 eV (−2.0%), and in DD-RSH-CAM by −0.089 eV (−1.8%). The conduction-band bottom is set by our DFT code's gap, so depths below it from VASP's cells would change by as much against VASP's own.", "DD-RSH-CAM's share of exact exchange comes from the electronic permittivity in r²SCAN, and wasn't made self-consistent. Fitted to the screening in the random-phase approximation on r²SCAN's bands, its inverse range is 1.46 Å⁻¹.", "The search can still miss a lower structure. In 91 settled defects of a random sample, twelve further random starting structures at each charge that they held lowered the least energy at some Fermi level by over 0.1 eV in 11, in r²SCAN's first supercell. The median of those falls was 0.4 eV (17% of the gap), and the largest 1.9 eV. Counting unstable charges too, 27 of 424 states fell by over 0.1 eV. This record's values include no such further random structures.", "To scale any error here, 0.1 eV is 2.5% of this crystal's gap in HSE06. The tests and other runs of ours that the methods' notes cite mostly used earlier builds of the programs."], "on r²SCAN": ["Aligned by the mean electrostatic potential, HSE06's valence-band top lies 0.73 eV below r²SCAN's, and its conduction-band bottom 0.41 eV above r²SCAN's, whose gap is 2.83 eV with the supercell's settings. Unless it is said below, a deep level stays put while those edges move, so its depth changes by that edge's shift.", "With r²SCAN, VASP also relaxed the states that are stable or nearly so in a larger supercell, of 130 atoms whose images lie 12.7 Å apart, and corrected them likewise. That changed their energies by +0.09 eV at +1 and −0.06 eV at 0 with the electron trapped. The results include those changes, while the structures are the first cell's. Any other charge takes the change of the nearest one that was repeated without a trapped carrier. Counting from the valence-band top, the first cell alone gave (+1/0) at 3.63 eV. A still larger cell might move (+1/0) by up to as much again, either way.", "At the level (+1/0) the electron is localised on a single Ti (one with 6 O neighbours). Its energy is taken from the orbital that it fills, in the distorted cell with that orbital empty, since r²SCAN would spread it out, and moves with the conduction-band bottom from r²SCAN to HSE06. It isn't known whether the defect can turn negative, since no starting structure put a second electron into the first one's distortion.", "At a charge of +1, it has 8 O at 2.28 to 2.95 Å, where Ba had 12 O at 2.78 to 2.93 Å (of which 4 O are now 3.32 to 3.35 Å away), and lies 0.6 Å off the site. At a charge of 0 the defect has the localised electron. 53% of its orbital is on one Ti, with 24% in all on three more Ti nearby. The first Ti's 6 bonds to O, of 1.84 to 2.20 Å, change by between −0.04 and +0.17 Å.", "At a charge of 0 the defect can capture a hole from the valence-band top, which frees 3.48 eV. The atoms then move, by 1.3 amu^½ Å in mass-weighted distance, and give 0.41 eV to phonons, so the emission peaks at 3.07 eV. That relaxation includes its change of −0.07 eV from the first supercell to the larger one in r²SCAN, since that cell changed the two charges' energies unequally. Of the first supercell's 0.48 eV, 0.31 eV is the correction for the cell's size, mostly for the ions' polarisation beyond it. The motion and its forces are only those within the cell. By the forces that set off that motion, the phonons' mean energy is 83 meV, and so the Huang–Rhys factor is 5.0. That makes the band 0.44 eV wide at half its height in the cold, and 0.45 eV at 300 K. The two states' parabolas cross 5.7 eV up, which is the classical barrier to capture without light. Any error in HSE06's gap passes into these energies. Stiff modes rule the phonons' mean energy, so the Huang–Rhys factor is a lower bound. The hole is taken from its band's edge, though by this method it first traps itself in this crystal, by 0.28 eV, which would lower the zero-phonon line by as much. In our tests of an earlier version of this method in GaN, emission peaks were 0.15 to 0.9 eV too low, or 4 to 26% of its gap.", "By this method an electron also traps itself in the perfect crystal, by 0.26 eV, so no more than the rest of its depth binds it to the defect.", "O₂ is taken as no richer than at 1000 K and 1 bar, and all else is at 0 K. With the Fermi level less than 2.40 eV above the valence-band top its energy is below zero, so it would form until it had pushed the Fermi level back.", "In such a compound of Ti, HSE06's gap may be too wide as well as too narrow, and the levels' depths err with it. The edges' error also passes into the formation energies of charged states, and of those with a shallow or localised carrier.", "The chemical potentials rest on energies at 0 K in r²SCAN, by our DFT code, of the elements, the host and any competing phases, each relaxed within its symmetry and searched for lower magnetic states in small cells. Those phases were picked from lists of known and predicted crystals by earlier calculations and learned potentials' estimates, so one may have been missed. Unmeasured cells that seem to be only the host with a little of the guest weren't counted."], "on HSE06": ["Our DFT code then relaxed the perfect cell and two of the defect's structures in HSE06, on the same lattice. The perfect cell's atoms moved by up to 0.04 Å, which gained 0.23 eV, and the defect's structures were given the same moves beforehand. The valence-band top and the gap of 4.16 eV are HSE06's by our DFT code for the crystal's own cell, whose atoms were relaxed likewise, but on a k-mesh and with its symmetry kept. That widened the gap by 0.20 eV.", "At each structure's end our DFT code searched for a lower electronic state, with the net spin free. The atoms were held in that search, so it can miss a state that is lower only once they have moved. For the states that count it found none more than 0.03 eV lower.", "With r²SCAN, VASP also relaxed the states that are stable or nearly so in a larger supercell, of 130 atoms whose images lie 12.7 Å apart, and corrected them likewise. That changed their energies by +0.09 eV at +1 and −0.06 eV at 0. HSE06 wasn't run in that cell, and its energies at those charges are given the same changes. A still larger cell might move a level by up to as much again, either way. Any other charge takes the change of the nearest one that was repeated without a trapped carrier. Where its own electron is spread and not trapped, that state takes the change of the one without it.", "As the Fermi level rises through the gap, the defect's charge goes from +1 to 0. (+1/0) lies 3.37 eV above the valence-band top and 0.79 eV below the conduction-band bottom. No negative state was found to be stable in the gap (but no starting structure put a second electron into the first one's distortion).", "Counting from the valence-band top, the study from r²SCAN's energies, in HSE06's gap of 3.96 eV on r²SCAN's structure, has (+1/0) at 3.48 eV. That study's energy at a charge of 0 isn't plain r²SCAN's, whose self-interaction tends to spread a carrier. The trapped electron's energy is taken from its orbital, as calculated in the same structure without that carrier.", "At a charge of +1, it has 8 O at 2.24 to 2.99 Å, where Ba had 12 O at 2.75 to 2.95 Å (of which 4 O are now 3.35 to 3.39 Å away), and lies 0.6 Å off the site. At a charge of 0, with one unpaired electron and 76% of the atoms' spin on one Ti, it has 8 O at 2.24 to 2.98 Å, where Ba had 12 O at 2.75 to 2.95 Å (of which 4 O are now 3.37 to 3.41 Å away), and lies 0.6 Å off the site.", "The defect's own relaxation in HSE06 gained 0.05 eV at +1 and 0.19 eV at 0. With self-interaction taken out, the study in r²SCAN traps an electron 0.48 eV from the conduction-band bottom, at a charge of 0. Methods can differ by half an eV or more on such a carrier, even on one structure.", "At a charge of 0 the defect can capture a hole from the valence-band top, which frees 3.37 eV. The atoms then move, by 2.0 amu^½ Å in mass-weighted distance, and give 0.91 eV to phonons, so the emission peaks at 2.47 eV. Of that relaxation, 0.26 eV is the correction for the cell's size, mostly for the ions' polarisation beyond it. The motion and its forces are only those within the cell. By the forces that set off that motion, the phonons' mean energy is 83 meV, and so the Huang–Rhys factor is 11. That makes the band 0.65 eV wide at half its height in the cold, and 0.67 eV at 300 K. The two states' parabolas cross 1.7 eV up, which is the classical barrier to capture without light. Any error in HSE06's gap passes into these energies. Stiff modes rule the phonons' mean energy, so the Huang–Rhys factor is a lower bound. This hybrid's light, as it's calculated here, wasn't checked against measurement.", "In such a compound of Ti, HSE06's gap may be too wide as well as too narrow, and the levels' depths err with it."], "on DD-RSH-CAM": ["Our DFT code then relaxed the perfect cell and two of the defect's structures in DD-RSH-CAM, on the same lattice. The perfect cell's atoms moved by up to 0.04 Å, which gained 0.33 eV, and the defect's structures were given the same moves beforehand. The valence-band top and the gap of 5.19 eV are DD-RSH-CAM's by our DFT code for the crystal's own cell, whose atoms were relaxed likewise, but on a k-mesh and with its symmetry kept. That widened the gap by 0.26 eV. DD-RSH-CAM's share of exact exchange falls from 100% at short range to 19% at long range, which is the inverse of the crystal's electronic permittivity, and is half way between at 0.3 Å. Where a band edge is made of d levels whose shell isn't full, DD-RSH-CAM's gap can be far too wide: by 1 to 3 eV in the monoxides from MnO to NiO (Liu et al., 2020, J. Phys.: Condens. Matter 32, 015502). In our tests it is 0.7 eV too wide in TiO₂, whose shell is empty, and in LiCoO₂, whose cobalt has no moment, it is 6.5 eV where HSE06 gives 4.2.", "At each structure's end our DFT code searched for a lower electronic state, with the net spin free. The atoms were held in that search, so it can miss a state that is lower only once they have moved. For the states that count it found none more than 0.03 eV lower.", "With r²SCAN, VASP also relaxed the states that are stable or nearly so in a larger supercell, of 130 atoms whose images lie 12.7 Å apart, and corrected them likewise. That changed their energies by +0.09 eV at +1 and −0.06 eV at 0. DD-RSH-CAM wasn't run in that cell, and its energies at those charges are given the same changes. A still larger cell might move a level by up to as much again, either way. Any other charge takes the change of the nearest one that was repeated without a trapped carrier. Where its own electron is spread and not trapped, that state takes the change of the one without it.", "No negative state was found to be stable in the gap (but no starting structure put a second electron into the first one's distortion).", "Counting from the valence-band top, the study from r²SCAN's energies, in HSE06's gap of 4.0 eV, has (+1/0) at 3.48 eV. That puts (+1/0) 0.48 eV below HSE06's conduction-band bottom. That study's energy at a charge of 0 isn't plain r²SCAN's, whose self-interaction tends to spread a carrier. The trapped electron's energy is taken from its orbital, as calculated in the same structure without that carrier.", "At a charge of +1, it has 8 O at 2.23 to 2.99 Å, where Ba had 12 O at 2.75 to 2.96 Å (of which 4 O are now 3.37 to 3.41 Å away), and lies 0.6 Å off the site. At a charge of 0, with one unpaired electron and 82% of the atoms' spin on one Ti, it has 8 O at 2.23 to 2.98 Å, where Ba had 12 O at 2.75 to 2.96 Å (of which 4 O are now 3.39 to 3.43 Å away), and lies 0.6 Å off the site.", "The defect's own relaxation in DD-RSH-CAM gained 0.08 eV at +1 and 0.36 eV at 0. With self-interaction taken out, the study in r²SCAN traps an electron 0.48 eV from the conduction-band bottom, at a charge of 0. Methods can differ by half an eV or more on such a carrier, even on one structure.", "Of that relaxation, 0.26 eV is the correction for the cell's size, mostly for the ions' polarisation beyond it. The motion and its forces are only those within the cell. By the forces that set off that motion, the phonons' mean energy is 84 meV, and so the Huang–Rhys factor is 13. That makes the band 0.70 eV wide at half its height in the cold, and 0.73 eV at 300 K. The two states' parabolas cross 1.7 eV up, which is the classical barrier to capture without light. Any error in DD-RSH-CAM's gap passes into these energies. Stiff modes rule the phonons' mean energy, so the Huang–Rhys factor is a lower bound. This hybrid's light, as it's calculated here, wasn't checked against measurement."]}, "run_times": ["HSE06 single point, with a search for lower states, in our DFT code, 2 runs (60 atoms): 143 to 247 s each on 8 vCPUs (AMD EPYC, Intel Xeon).", "HSE06 relaxation, with a search for lower states, in our DFT code, 3 runs (60 atoms): 240 to 1,416 s each on 8 vCPUs (AMD EPYC, Intel Xeon).", "HSE06 band edges of the host in our DFT code (5 atoms): 7 s on 16 vCPUs (AMD EPYC).", "HSE06 relaxation of the host's own cell in our DFT code (5 atoms): 13 s on 8 vCPUs (AMD EPYC).", "HSE06 band edges of the host in our DFT code (5 atoms): 16 s on 8 vCPUs (Intel Xeon).", "DD-RSH-CAM single point, with a search for lower states, in our DFT code, 2 runs (60 atoms): 211 to 341 s each on 8 vCPUs (AMD EPYC, Intel Xeon).", "DD-RSH-CAM relaxation, with a search for lower states, in our DFT code, 3 runs (60 atoms): 403 to 8,156 s each on 8 vCPUs (AMD EPYC, Intel Xeon).", "DD-RSH-CAM band edges of the host in our DFT code (5 atoms): 13 s on 16 vCPUs (AMD EPYC).", "DD-RSH-CAM relaxation of the host's own cell in our DFT code (5 atoms): 23 s on 8 vCPUs (AMD EPYC).", "DD-RSH-CAM band edges of the host in our DFT code (5 atoms): 83 s on 8 vCPUs (Intel Xeon).", "HSE06 single point of a reference in our DFT code, 2 runs (1 to 2 atoms): 19 to 30 s each on 8 vCPUs (AMD EPYC).", "r²SCAN single point, with a search for lower states, in our DFT code, 3 runs (60 atoms): 25 to 145 s each on 8 vCPUs (AMD EPYC, Intel Xeon).", "r²SCAN single point of a reference in our DFT code, 2 runs (1 to 2 atoms): 2 to 5 s each on 8 vCPUs (AMD EPYC)."]}